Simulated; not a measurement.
{"material": "amorphous SiO₂/largely crystalline HfO₂ with an oxide layer of 50% In and 50% Zr", "family": "dipole layers between amorphous silica and largely crystalline hafnia", "design": {"dopant": "Zr", "codopant": "In", "share": 50}, "added_cations_1e14_per_cm2": {"In": 3.63, "Zr": 3.63}, "method": "Learned potentials made this structure. NEP89 quenched the two films, and PET-MAD relaxed them, and then, with every mass set to 25 u, melted the middle of the stack at 5000 K, held it at 3200 K for 4.5 ps, cooled it to 1400 K in 9 ps and then to 100 K, and relaxed it. r²SCAN at 500 eV (PAW, Γ point, dipole correction) then relaxed it for up to 12 steps, towards 0.12 eV/Å. Atoms tagged 0 stayed where the potentials put them, and those tagged 2 moved as one body. The undoped stacks' and crystalline oxides' values were calculated beforehand in the DFT code, with the same PAW files. A threshold shift is the vacuum step of a blank, which is the same stack with a layer of HfO₂, less this stack's.", "check_against_measurements": "This method missed its check: for six elements, differences between mean shifts were 0.32 V off, where 0.25 was allowed and predicting no change gives 0.44. That supports a large change's direction, and not its size. The other quantities are unchecked. No measured shift was compared for In. No measured shift was compared for Zr.", "limits": "There is no silicon channel, gate metal or fixed charge, and the layer was put at the interface by hand. The potentials have no explicit long-range electrostatics. PET-MAD's energies favour large dipoles more than r²SCAN's do, so it probably exaggerates differences between layers. The slab's free faces can set its gap. The melt's height is fixed by an assumed volume for each oxide, which the added thickness mostly repeats.", "note": "This is one small glass. Its step scatters from glass to glass by 0.6 to 1.2 V, depending on the layer, so only the mean of many is a prediction. A state's shares are as the DFT code divides it among the atoms, and another division would give other shares.", "zero_of_the_shifts": "The blank only adds HfO₂ to HfO₂, which should shift nothing, yet its vacuum step lies 0.26 ± 0.05 V from that of the stack with no layer, for an unknown cause. So the zero of these shifts is unsure by about that much, and those from the blank were mostly more negative than the measured ones. This layer's mean shift is negative from the blank and positive from the stack with no layer, so the calculation doesn't show which way it moves a threshold.", "threshold_shift_of_all_cells_V": {"mean": -0.121, "standard_error": 0.066, "cells": 128, "mean_from_the_stack_with_no_layer": 0.144}, "r2SCAN": {"vacuum_step_hafnia_less_silica_eV": -1.393, "slab_gap_eV": 3.451, "highest_filled_state_shares": {"O": 0.95, "Si": 0.01, "Hf": 0.01, "In": 0.02, "Zr": 0.01}, "lowest_empty_state_shares": {"O": 0.54, "Si": 0.02, "Hf": 0.06, "In": 0.3, "Zr": 0.08}, "threshold_shift_V": 0.395, "largest_force_left_eV_per_angstrom": 0.037, "dopants": {"In": {"effective_coordination_number": 4.79, "oxygen_bond_angstrom": 2.148, "share_of_its_oxygens_on_Si": 0.31, "share_of_its_oxygens_on_Hf": 0.56}, "Zr": {"effective_coordination_number": 5.35, "oxygen_bond_angstrom": 2.088, "share_of_its_oxygens_on_Si": 0.32, "share_of_its_oxygens_on_Hf": 0.53}}, "Si_O_Si_bridges": 43, "oxygens_on_one_Si": 10, "O_O_bonds": 0}, "structure_from_the_learned_potentials": {"cell_angstrom": [10.5, 10.5, 29.0], "elements": "O O Si Si Si Si O Si O O O Si O O O O O O O O Si Si Si Si O O O O O O O Si O O O O O O Si O Si O O O Si Si Si Si O O Si Si Si O O O Si O O O O O O Si Si Si O O O O O O Hf O O O Hf O Hf O O Hf Hf O Hf O O O O Hf O Hf Hf O O O O O O O O O O O O O O O O Hf O O Hf Hf O Hf O O O O Hf Hf Hf O Hf Hf Hf Hf O O O O O O Hf O O O O Hf Hf O O Hf O In O O O In O O O Zr In Zr O O O In Zr Zr O O O O", "tags": "0100001111100111010100100100001000100110110110111110111110110001001100001121112222212221222111221122212121111112122221121212122112112221121121211111111111111111111111", "positions_angstrom": [[1.488, 1.186, 6.865], [3.49, 1.494, 9.63], [5.208, 3.607, 6.209], [2.001, 6.512, 8.43], [0.108, 1.765, 7.559], [2.524, 10.424, 6.639], [10.103, 3.791, 11.171], [8.178, 0.877, 11.985], [4.398, 2.478, 11.824], [2.971, 0.226, 11.902], [7.111, 2.103, 11.978], [10.142, 4.735, 7.859], [2.964, 9.984, 8.158], [9.524, 8.79, 10.206], [4.707, 9.754, 10.302], [8.532, 0.428, 13.53], [0.076, 7.246, 5.065], [3.981, 7.029, 14.928], [6.92, 10.474, 6.077], [4.925, 9.65, 13.228], [5.449, 0.636, 6.411], [6.545, 5.991, 6.35], [6.44, 6.568, 10.9], [3.738, 6.014, 6.074], [5.057, 3.62, 7.825], [6.128, 3.544, 10.028], [7.717, 6.801, 5.594], [5.443, 2.107, 5.732], [2.614, 6.814, 5.241], [1.752, 9.341, 5.707], [2.3, 7.044, 9.884], [5.653, 4.68, 8.888], [9.348, 0.839, 7.05], [1.266, 7.563, 7.433], [7.771, 5.482, 11.142], [9.539, 5.99, 7.038], [3.376, 6.123, 7.659], [7.033, 7.819, 10.063], [9.236, 5.033, 10.563], [9.103, 8.836, 6.18], [4.106, 9.538, 11.842], [0.238, 1.886, 9.174], [10.342, 3.314, 7.079], [9.663, 1.281, 11.433], [5.893, 3.146, 11.621], [9.23, 7.217, 5.994], [3.139, 1.683, 11.2], [3.919, 4.222, 17.623], [5.243, 5.817, 10.074], [9.042, 4.549, 9.034], [0.17, 2.312, 10.742], [4.172, 0.146, 9.036], [2.216, 7.203, 11.496], [9.489, 5.04, 13.433], [10.122, 6.355, 10.766], [0.992, 8.221, 11.87], [9.988, 7.848, 11.431], [7.96, 9.428, 8.274], [1.686, 2.4, 11.341], [7.569, 10.278, 10.939], [6.523, 4.466, 5.783], [3.907, 4.44, 5.646], [3.986, 0.092, 5.891], [7.973, 9.123, 9.864], [1.427, 7.761, 5.817], [8.323, 10.082, 6.848], [6.198, 6.953, 12.431], [2.024, 5.815, 12.285], [5.176, 6.732, 5.883], [1.083, 5.178, 8.47], [6.45, 5.825, 8.001], [5.37, 0.556, 8.03], [3.82, 1.77, 19.77], [5.803, 6.027, 20.132], [7.544, 4.282, 22.113], [2.672, 8.731, 16.577], [2.247, 2.324, 15.3], [9.211, 0.282, 20.313], [7.545, 8.063, 23.492], [0.55, 6.816, 21.91], [4.045, 4.288, 22.122], [5.795, 5.399, 22.396], [4.043, 8.066, 23.497], [9.274, 0.014, 16.052], [5.795, 0.155, 22.404], [0.545, 4.287, 22.122], [9.294, 1.517, 23.884], [4.306, 3.519, 19.011], [2.294, 1.522, 23.892], [4.044, 2.818, 23.516], [5.795, 1.519, 23.882], [0.523, 6.563, 19.787], [7.718, 6.667, 19.548], [7.025, 3.17, 18.619], [2.295, 9.214, 23.928], [2.294, 3.967, 23.935], [3.525, 8.032, 11.906], [2.049, 7.884, 19.401], [9.291, 3.962, 23.934], [0.547, 9.541, 22.112], [4.037, 1.569, 21.929], [4.438, 8.576, 19.047], [2.293, 6.772, 23.875], [7.561, 2.368, 15.665], [7.543, 1.564, 21.927], [2.916, 3.972, 14.286], [0.602, 10.231, 18.425], [9.296, 5.516, 20.304], [7.88, 5.765, 17.79], [7.711, 1.716, 19.681], [3.953, 0.553, 18.189], [4.033, 6.817, 21.911], [4.15, 9.319, 15.064], [0.546, 8.064, 23.497], [5.797, 9.21, 23.924], [2.295, 0.16, 22.41], [7.545, 9.537, 22.105], [2.318, 5.555, 20.341], [3.164, 0.605, 15.096], [4.043, 9.541, 22.112], [2.552, 9.52, 18.41], [0.544, 2.817, 23.516], [5.855, 9.877, 18.269], [9.296, 6.767, 23.864], [9.22, 9.412, 18.032], [9.295, 5.398, 22.396], [2.294, 5.404, 22.401], [3.916, 6.735, 19.762], [5.78, 0.748, 20.09], [5.798, 3.964, 23.934], [7.651, 0.413, 18.175], [9.567, 7.912, 19.418], [5.793, 6.77, 23.862], [0.546, 1.569, 21.929], [7.544, 2.815, 23.512], [0.62, 5.614, 17.981], [5.563, 9.594, 16.334], [9.293, 9.208, 23.922], [7.252, 8.444, 18.626], [0.943, 4.709, 13.556], [9.296, 0.154, 22.405], [0.878, 5.866, 15.211], [7.543, 6.811, 21.908], [0.511, 1.16, 19.876], [6.778, 5.138, 15.037], [8.921, 9.065, 14.584], [8.189, 7.226, 15.025], [9.935, 8.171, 16.7], [9.418, 3.944, 16.499], [9.512, 6.181, 16.389], [2.528, 3.638, 16.964], [9.695, 2.541, 19.128], [1.834, 2.573, 19.305], [0.503, 3.541, 17.871], [4.748, 5.084, 14.35], [7.18, 3.974, 16.777], [2.39, 0.254, 20.302], [5.039, 4.052, 16.487], [5.922, 4.332, 12.722], [2.422, 6.679, 16.283], [9.374, 1.867, 15.298], [7.721, 5.989, 13.482], [0.646, 1.967, 16.564], [3.65, 5.84, 17.874], [0.593, 2.701, 14.131], [9.0, 7.902, 12.702]]}, "structure_after_r2SCAN": {"cell_angstrom": [10.5, 10.5, 29.0], "elements": "O O Si Si Si Si O Si O O O Si O O O O O O O O Si Si Si Si O O O O O O O Si O O O O O O Si O Si O O O Si Si Si Si O O Si Si Si O O O Si O O O O O O Si Si Si O O O O O O Hf O O O Hf O Hf O O Hf Hf O Hf O O O O Hf O Hf Hf O O O O O O O O O O O O O O O O Hf O O Hf Hf O Hf O O O O Hf Hf Hf O Hf Hf Hf Hf O O O O O O Hf O O O O Hf Hf O O Hf O In O O O In O O O Zr In Zr O O O In Zr Zr O O O O", "tags": "0100001111100111010100100100001000100110110110111110111110110001001100001121112222212221222111221122212121111112122221121212122112112221121121211111111111111111111111", "positions_angstrom": [[1.488, 1.186, 6.865], [3.488, 1.498, 9.614], [5.208, 3.607, 6.209], [2.001, 6.512, 8.43], [0.108, 1.765, 7.559], [2.524, 10.424, 6.639], [10.165, 3.851, 11.166], [8.119, 0.897, 11.918], [4.38, 2.428, 11.81], [2.929, 0.187, 11.838], [7.082, 2.14, 11.974], [10.142, 4.735, 7.859], [2.964, 9.984, 8.158], [9.501, 8.862, 10.24], [4.69, 9.716, 10.271], [8.485, 0.381, 13.424], [0.076, 7.246, 5.065], [3.795, 6.883, 14.76], [6.92, 10.474, 6.077], [4.922, 9.63, 13.15], [5.449, 0.636, 6.411], [6.545, 5.991, 6.35], [6.398, 6.589, 10.826], [3.738, 6.014, 6.074], [5.057, 3.62, 7.825], [6.111, 3.535, 10.009], [7.717, 6.801, 5.594], [5.443, 2.107, 5.732], [2.614, 6.814, 5.241], [1.752, 9.341, 5.707], [2.273, 7.076, 9.875], [5.653, 4.68, 8.888], [9.348, 0.839, 7.05], [1.266, 7.563, 7.433], [7.705, 5.474, 11.066], [9.539, 5.99, 7.038], [3.376, 6.123, 7.659], [7.03, 7.826, 10.008], [9.2, 5.052, 10.554], [9.103, 8.836, 6.18], [4.074, 9.505, 11.795], [0.259, 1.901, 9.165], [10.342, 3.314, 7.079], [9.581, 1.349, 11.356], [5.845, 3.135, 11.582], [9.23, 7.217, 5.994], [3.116, 1.655, 11.178], [3.71, 4.061, 17.404], [5.195, 5.82, 10.029], [9.046, 4.52, 9.036], [0.161, 2.329, 10.719], [4.172, 0.146, 9.036], [2.163, 7.176, 11.489], [9.307, 4.994, 13.313], [10.055, 6.395, 10.709], [0.947, 8.193, 11.892], [9.946, 7.864, 11.424], [7.96, 9.428, 8.274], [1.669, 2.388, 11.338], [7.488, 10.328, 10.863], [6.523, 4.466, 5.783], [3.907, 4.44, 5.646], [3.986, 0.092, 5.891], [7.95, 9.142, 9.852], [1.427, 7.761, 5.817], [8.323, 10.082, 6.848], [6.126, 6.987, 12.34], [1.951, 5.759, 12.206], [5.176, 6.732, 5.883], [1.083, 5.178, 8.47], [6.45, 5.825, 8.001], [5.37, 0.556, 8.03], [3.64, 1.607, 19.53], [5.624, 5.862, 19.89], [7.364, 4.123, 21.861], [2.469, 8.586, 16.357], [2.056, 2.155, 15.093], [9.033, 0.102, 20.059], [7.365, 7.904, 23.24], [0.37, 6.657, 21.659], [3.865, 4.128, 21.871], [5.615, 5.239, 22.145], [3.863, 7.906, 23.246], [9.089, -0.101, 15.934], [5.615, -0.005, 22.153], [0.365, 4.128, 21.871], [9.114, 1.358, 23.633], [4.094, 3.37, 18.794], [2.114, 1.362, 23.64], [3.864, 2.658, 23.264], [5.615, 1.36, 23.631], [0.35, 6.41, 19.546], [7.546, 6.508, 19.32], [6.791, 3.021, 18.449], [2.115, 9.055, 23.677], [2.114, 3.807, 23.684], [3.46, 8.015, 11.925], [1.873, 7.721, 19.164], [9.111, 3.803, 23.682], [0.367, 9.382, 21.861], [3.857, 1.409, 21.678], [4.252, 8.42, 18.833], [2.113, 6.612, 23.624], [7.355, 2.22, 15.485], [7.363, 1.405, 21.675], [2.73, 3.799, 14.069], [0.428, 10.061, 18.205], [9.131, 5.345, 20.059], [7.735, 5.6, 17.58], [7.53, 1.563, 19.452], [3.772, 0.401, 17.955], [3.853, 6.658, 21.66], [3.989, 9.154, 14.882], [0.366, 7.905, 23.245], [5.617, 9.051, 23.672], [2.115, 0.001, 22.158], [7.365, 9.378, 21.854], [2.136, 5.392, 20.095], [2.961, 0.431, 14.905], [3.863, 9.382, 21.861], [2.373, 9.364, 18.183], [0.364, 2.658, 23.265], [5.674, 9.714, 18.074], [9.116, 6.608, 23.612], [9.029, 9.27, 17.848], [9.115, 5.238, 22.144], [2.114, 5.245, 22.149], [3.741, 6.575, 19.521], [5.592, 0.573, 19.87], [5.618, 3.804, 23.683], [7.454, 0.266, 17.958], [9.383, 7.746, 19.197], [5.613, 6.611, 23.611], [0.366, 1.41, 21.678], [7.364, 2.656, 23.261], [0.451, 5.473, 17.734], [5.383, 9.42, 16.151], [9.113, 9.048, 23.67], [7.072, 8.285, 18.41], [0.769, 4.562, 13.328], [9.116, -0.005, 22.154], [0.691, 5.698, 14.998], [7.363, 6.651, 21.657], [0.33, 0.999, 19.627], [6.589, 5.019, 14.944], [8.799, 8.942, 14.5], [7.928, 7.144, 14.927], [9.793, 8.039, 16.486], [9.231, 3.775, 16.288], [9.334, 6.037, 16.162], [2.322, 3.496, 16.739], [9.498, 2.373, 18.891], [1.645, 2.41, 19.061], [0.315, 3.389, 17.648], [4.54, 4.935, 14.247], [6.993, 3.812, 16.6], [2.21, 0.098, 20.058], [4.831, 3.846, 16.274], [5.808, 4.363, 12.625], [2.198, 6.537, 16.087], [9.186, 1.744, 15.125], [7.52, 5.899, 13.402], [0.474, 1.807, 16.368], [3.475, 5.684, 17.636], [0.389, 2.579, 13.949], [8.931, 7.875, 12.664]]}, "run_times": ["melt and quench of 2 cells with the learned potential PET-MAD, 64 runs (166 atoms): 2,356 to 4,833 s each on 4 vCPUs (AMD EPYC, Intel Xeon).", "r²SCAN relaxation, 128 runs (166 atoms): 92 to 1,070 s each on 16 vCPUs (AMD EPYC, Intel Xeon).", "HSE06 single point, 4 runs (166 atoms): 469 to 972 s each on 16 vCPUs (AMD EPYC, Intel Xeon)."]}